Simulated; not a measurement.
{"formula": "Cd2Ge2As3P", "space_group": "C2", "property": "refractive index and optical absorption", "method": {"name": "r²SCAN+rVV10 by independent particles, moved to HSE06's gap, without excitons, local fields, phonons or spin–orbit coupling", "program": "dft", "known_error": "In our tests on 54 crystals with direct gaps over 1.2 eV, it missed the refractive index measured below the gap by 3% on average, while Abbe numbers were about a quarter too high, and absorption near the edge was often only half the measured."}, "caution": "The crystal's structure or ground state is in some doubt; see the notes after the results.", "structure": {"cell": {"a": 12.543, "b": 5.92, "c": 5.877, "beta": 117.45}, "sites": [["Cd", "4c", 0.1205, 0, 0.8615], ["Ge", "4c", 0.1236, 0.5127, 0.3783], ["As", "2a", 0, 0.2883, 0], ["As", "4c", 0.2503, 0.2605, 0.7241], ["P", "2b", 0, 0.7231, 0.5]], "relaxed_in": "r²SCAN+rVV10", "starting_structure": "a calculated one from the Open Quantum Materials Database"}, "values": {"refractive_index_at_long_wavelengths": 3.48, "electronic_permittivity": 12.1, "refractive_index_at_589_nm": 4.61, "refractive_index_at_589_nm_by_polarisation": {"at 13° from c": 4.51, "along b": 4.51, "at 14° from a": 4.8}, "birefringence_at_long_wavelengths": 0.058, "birefringence_at_589_nm": 0.288, "abbe_number": null, "onset_of_direct_absorption_at_1_per_μm_eV": 1.05, "onset_above_band_gap_eV": 0.23, "onset_of_direct_absorption_at_10_per_μm_eV": 2.05, "direct_absorption_at_589_nm_per_μm": 14, "efficiency_of_an_ideal_solar_cell_0.5_μm_thick_by_direct_absorption_percent": 23.1}, "ground_state": {"method": "r²SCAN+rVV10", "program": "dft", "energy_above_hull_meV_per_atom": 2, "magnetic_order": "none"}, "notes_on_the_results": {"notes": ["Every transition is moved up by 0.38 eV, which makes the least direct gap 0.82 eV, as in HSE06. That is also its band gap.", "The transition across r²SCAN+rVV10's least direct gap, at Γ, is allowed: its Kane energy 2|p|²/m is 4.7 eV, as a mean over polarisations.", "Some polarisation reaches 1 per μm at 0.86 eV, and at 1.12 eV all of them do, a spread of 0.27 eV.", "Up to 8 eV, the mean ε₂, smoothed, has peaks of 14 at 2.5 eV and 15 at 4.0 eV.", "Light of 589 nm lies above the direct gap, so the index there is the real part of a complex one, which we haven't tested and which can change fast with the wavelength. The mean index doesn't rise from 656 nm to 486, where it is 4.16 and 3.98, so it has no Abbe number.", "Sunlight (AM1.5G) offers 53.3 mA/cm² above the band gap of 0.82 eV, of which a film 500 nm thick on a mirror, with no reflection at its front, absorbs 47.2. With only the radiative loss of a perfect absorber with that gap, a film's efficiency would be 23.1%.", "The onsets share the error of HSE06's gap. In our tests on 27 semiconductors to which it gave under 1 eV, HSE06 missed the measured gap by 0.2 eV on average.", "The remaining notes are on the crystal's structure and ground state.", "In r²SCAN+rVV10, a gap as narrow as this crystal's is often half the real one, or less."]}, "run_times": {"this_property": ["HSE06 single point with band energies (8 atoms, 75 k-points, bands at 2 k-points): 82 s on 16 vCPUs (AMD EPYC).", "r²SCAN+rVV10 single point with independent-particle optics, 2 runs (8 atoms, 180 k-points): 46 s (1 k-point for the optics, 11 empty bands) and 14 min (37 empty bands) on 4 vCPUs (AMD EPYC).", "Together these used 82 vCPU-minutes."]}}